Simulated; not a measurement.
{"formula": "Sr5Ru2N7", "space_group": "P-1", "property": "relaxed structure and formation energy", "method": {"name": "r²SCAN", "program": "dft", "known_error": "On compounds other than oxides and halides in our tests, it missed measured formation enthalpies by 0.06 eV per atom and volumes by 1.6% on average. Its competing phases and elements may have used one too. Put on one zero, their energies agreed within 0.13 meV per atom in nine of ten, but about one magnetic run in fifty ended in another state."}, "notes": ["A learned potential took the relaxation's first steps, and DFT finished it. No distortion of lower symmetry was looked for, except any that an order of spins or orbitals brings, so the crystal may be unstable against one.", "The hull is built from a list of measured and predicted phases of these elements, in the same method. Most of those were relaxed by a learned potential and then loosely by DFT, which in a few left the potential's cell as it was.", "In our tests the cohesive energies of 22 transition metals missed by 0.4 eV per atom on average, and a compound carries its elements' errors in proportion.", "A label such as Sr1 counts that element's sites, in the structure's order.", "The formation energy is relative to fcc Sr (ferromagnetic in r²SCAN, unlike the real metal; the moments lower that metal by about 8 meV per Sr atom), hcp Ru and N₂ molecules.", "Our list of phases has no other structure of this formula, so none was compared.", "Its gap is called direct or indirect in the zone of the magnetic cell, which is twice as large as the crystal's primitive cell and folds its bands.", "The calculation leaves out spin–orbit coupling, which is strong on Ru, and can change or remove the moments, and with them the order and any gap.", "r²SCAN can choose the wrong magnetic order, or give one to a crystal that really has none."], "caution": "Some of these results are doubtful; see the notes after them.", "values": {"formation_energy_eV_per_atom": -0.642, "energy_above_hull_meV_per_atom": 0, "cohesive_energy_eV_per_atom": 4.58, "band_gap_eV": 0.49, "gap_is_direct": false, "least_direct_gap_eV": 0.52, "density_g_per_cm3": 5.06, "volume_Å3_per_atom": 17.29, "magnetic_order": "antiferromagnetic", "kind_of_order_is_decided_in_this_method": true, "net_moment_μB_per_formula_unit": 0.0, "dimensions_of_bonding": 3, "is_polar": false, "nearest_neighbours_Å": {"Ru–N": 1.82, "Sr–N": 2.53}, "neighbours": {"Sr1 and Sr2": "6 N at 2.53 to 2.89 Å [more N from 3.40 Å]", "Sr3": "7 N (5 at 2.55 to 2.75 and 2 at 3.21 to 3.26 Å) and 2 Ru at 3.14 and 3.21 Å", "Sr4": "7 N at 2.59 to 3.15 Å", "Sr5": "7 N at 2.56 to 3.25 Å and 1 Ru at 3.24 Å", "Ru1": "4 N at 1.82 to 1.95 Å [RuN₄, with angles of 82 to 123°]", "Ru2": "4 N (1 at 1.84, 1 at 1.85 and 2 at 1.87 Å) [RuN₄ tetrahedron, angles 101 to 114°]", "N1": "2 Ru at 1.94 and 1.95 Å (98° apart) and 4 Sr at 2.64 to 3.25 Å", "N2": "1 Ru at 1.82 Å and 4 Sr at 2.55 to 2.90 Å", "N3 and N4": "1 Ru at 1.87 Å and 5 Sr (4 at 2.53 to 2.74 and 1 at 3.21 to 3.26 Å)", "N5, N6 and N7": "1 Ru at 1.83 to 1.85 Å and 5 Sr at 2.56 to 3.15 Å"}, "shortest_distances_of_other_pairs_Å": {"Ru–Ru": 2.95, "Sr–Sr": 3.47}, "lowest_mixture_of_other_formulas": [{"formula": "Sr3RuN3", "space_group": "P6_3/m", "share_of_atoms": 0.5, "formation_energy_eV_per_atom": -0.717, "structure_is_from": "the Materials Project"}, {"formula": "SrN2", "space_group": "I4/mmm", "share_of_atoms": 0.429, "formation_energy_eV_per_atom": -0.654, "structure_is_from": "the Materials Project"}, {"formula": "Ru", "share_of_atoms": 0.071}], "energy_above_that_mixture_meV_per_atom": -4}, "structure": {"cell": {"a": 6.425, "b": 9.229, "c": 9.117, "alpha": 114.58, "beta": 98.93, "gamma": 90.34}, "sites": [["Sr", "2i", 0.1004, 0.2094, 0.0905], ["Sr", "2i", 0.202, 0.4144, 0.8509], ["Sr", "2i", 0.2293, 0.0044, 0.4204], ["Sr", "2i", 0.3595, 0.5901, 0.3339], ["Sr", "2i", 0.3893, 0.8501, 0.7667], ["Ru", "2i", 0.0834, 0.3446, 0.4747], ["Ru", "2i", 0.3838, 0.778, 0.0855], ["N", "2i", 0.0468, 0.5474, 0.6546], ["N", "2i", 0.084, 0.8141, 0.5244], ["N", "2i", 0.1442, 0.6725, 0.0994], ["N", "2i", 0.2673, 0.9481, 0.0485], ["N", "2i", 0.3407, 0.2898, 0.4137], ["N", "2i", 0.4471, 0.1514, 0.7121], ["N", "2i", 0.4712, 0.3486, 0.0774]], "relaxed_in": "r²SCAN", "before_relaxation": {"source": "a guess, made by putting other elements into another crystal's structure, and relaxing or resizing it with learned potentials", "space_group": "P-1", "cell": {"a": 6.334, "b": 9.091, "c": 9.244, "alpha": 115.04, "beta": 99.78, "gamma": 90.37}, "sites": [["Sr", "2i", 0.1101, 0.2106, 0.091], ["Sr", "2i", 0.1979, 0.4078, 0.8458], ["Sr", "2i", 0.2208, 0.0097, 0.4184], ["Sr", "2i", 0.3621, 0.5896, 0.3374], ["Sr", "2i", 0.3689, 0.8375, 0.754], ["Ru", "2i", 0.084, 0.3698, 0.4797], ["Ru", "2i", 0.3853, 0.7831, 0.0861], ["N", "2i", 0.0352, 0.5587, 0.6845], ["N", "2i", 0.0699, 0.7926, 0.4938], ["N", "2i", 0.1509, 0.6753, 0.0997], ["N", "2i", 0.2744, 0.9478, 0.0424], ["N", "2i", 0.3332, 0.285, 0.4053], ["N", "2i", 0.4361, 0.1379, 0.7162], ["N", "2i", 0.4727, 0.3481, 0.0735]]}}, "notes_on_the_results": {"notes": ["Through its 6 to 7 N, each Sr shares faces with 0 to 2 Sr and 0 to 1 Ru, edges with 6 to 8 Sr and 1 to 3 Ru, and corners with 5 to 8 Sr and 2 to 3 Ru. Through its 4 N, Ru1 shares edges with 5 Sr and 1 Ru, and corners with 7 Sr. Through its 4 N, Ru2 shares a face with 1 Sr, edges with 6 Sr, and corners with 5 Sr.", "Without a U, the gap in r²SCAN of a compound with moments on an open d shell can be several times too narrow."]}, "run_times": {"relaxation_and_ground_state": ["The learned potential PET-MAD, first guess at the structure, which DFT may not use (28 atoms): 21 s on 4 vCPUs (AMD EPYC).", "r²SCAN single point, 51 runs: from 14 s (28 atoms, 45 k-points, light settings) to 1.9 min (56 atoms, 40 k-points, spin-polarised) on 16 vCPUs (AMD EPYC), summing to 31 min.", "r²SCAN relaxation (28 atoms, 80 k-points, spin-polarised, 12 steps): 19 min on 16 vCPUs (AMD EPYC).", "r²SCAN relaxation (56 atoms, 24 k-points, spin-polarised, 7 steps): 81 s on 16 vCPUs (AMD EPYC).", "r²SCAN single point with band energies, 3 runs (56 atoms, 40 k-points, spin-polarised): from 1.9 min (bands at 30 k-points) to 3.6 min (bands at 109 k-points) on 16 vCPUs (AMD EPYC), summing to 8.1 min.", "Together these used 16 vCPU-hours."]}}